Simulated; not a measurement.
{"formula": "BeSe", "space_group": "P6_3/mmc", "property": "relaxed structure and formation energy", "method": {"name": "r²SCAN", "program": "dft", "known_error": "On compounds other than oxides and halides in our tests, it missed measured formation enthalpies by 0.06 eV per atom and volumes by 1.6% on average. Its competing phases and elements may have used one too. Put on one zero, their energies agreed within 0.13 meV per atom in nine of ten, but about one magnetic run in fifty ended in another state."}, "notes": ["A learned potential took the relaxation's first steps, and DFT finished it. No distortion of lower symmetry was looked for, except any that an order of spins or orbitals brings, so the crystal may be unstable against one.", "The hull is built from a list of measured and predicted phases of these elements, in the same method. Most of those were relaxed by a learned potential and then loosely by DFT, which in a few left the potential's cell as it was.", "The formation energy is relative to hcp Be and trigonal Se.", "The list of phases keeps few compounds that are far from stable, so others may well be bound, and the lowest mixture would then be lower."], "values": {"formation_energy_eV_per_atom": -0.373, "energy_above_hull_meV_per_atom": 565, "cohesive_energy_eV_per_atom": 3.54, "band_gap_eV": 0.76, "gap_is_direct": false, "least_direct_gap_eV": 3.0, "density_g_per_cm3": 4.92, "volume_Å3_per_atom": 14.84, "magnetic_order": "none", "dimensions_of_bonding": 3, "is_polar": false, "nearest_neighbours_Å": {"Be–Se": 2.46}, "neighbours": {"Be": "6 Se at 2.46 Å [BeSe₆ octahedron]", "Se": "6 Be at 2.46 Å"}, "shortest_distances_of_other_pairs_Å": {"Be–Be": 2.77}, "lowest_mixture_of_other_formulas": [{"formula": "Be", "share_of_atoms": 0.5}, {"formula": "Se", "share_of_atoms": 0.5}], "energy_above_that_mixture_meV_per_atom": -373}, "measured": ["Measured on BeSe (F-43m): band gap 4.2 eV.", "Measured on BeSe (adamantine, F-43m): band gap 4.3 eV (300 K).", "Measured on BeSe (F-43m): cohesive energy 725 kJ/mol (heats of formation).", "Measured on BeSe (F-43m): cohesive energy 725 kJ/mol, or 3.76 eV per atom (heats of formation).", "Measured on BeSe (F-43m): cohesive energy 3.76 eV per atom (heats of formation).", "Measured on BeSe (sphalerite, F-43m): density 4.315 g/cm³.", "Measured on BeSe (zincblende, F-43m): smallest direct gap 5.5 eV (direct gap at zone centre)."], "structure": {"cell": {"a": 3.514, "c": 5.549}, "sites": [["Be", "2a", 0, 0, 0], ["Se", "2c", "1/3", "2/3", 0.25]], "relaxed_in": "r²SCAN", "before_relaxation": {"source": "a calculated one from the Open Quantum Materials Database", "space_group": "P6_3/mmc", "cell": {"a": 3.52, "c": 5.548}, "sites": [["Be", "2a", 0, 0, 0], ["Se", "2c", "1/3", "2/3", 0.25]]}}, "notes_on_the_results": {"notes": ["Through its 6 Se, Be shares faces with 2 Be, edges with 6 Be, and corners with 12 Be (Be–Se–Be 131°).", "The crystal lies 565 meV per atom above another structure of this formula, one from the Materials Project in space group F-43m. That structure has a formation energy of −0.939 eV per atom and 17.3 Å³ per atom, and is listed with 2 atoms in its primitive cell. On its own mesh of k-points, that structure's gap is 3.1 eV in r²SCAN. The Materials Project or the COD lists a sample in that space group.", "No moments survive from a start with parallel spins.", "The band gap is indirect, from Γ to K. The least direct gap lies at Γ.", "At its size, the gap in r²SCAN is typically 20 to 40% too narrow, by our tests, and can be under half the real one."]}, "run_times": {"relaxation_and_ground_state": ["r²SCAN single point, 2 runs (4 atoms): 2 s (847 k-points) and 3 s (196 k-points, spin-polarised) on 4 vCPUs.", "r²SCAN relaxation (4 atoms, 384 k-points, 4 steps): 8 s on 4 vCPUs (Intel Xeon).", "r²SCAN single point with band energies, 2 runs (4 atoms, 486 k-points): 11 s (bands at 6 k-points) and 16 s (bands at 175 k-points) on 4 vCPUs.", "Together these used 2.7 vCPU-minutes."]}}